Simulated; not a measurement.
{"formula": "HfN", "space_group": "Fm-3m", "property": "the elastic constants, and the bulk, shear and Young's moduli, in HSE06+D3", "method": {"name": "small strains in HSE06, starting from the crystal as relaxed in HSE06+D3", "program": "dft", "run_in": "HSE06+D3", "as_run": ["The DFT code strained the relaxed crystal in HSE06+D3. Its stresses are corrected for a coarse k-mesh by runs of r²SCAN+rVV10. r²SCAN has next to no gap there, so that correction is rough."], "in_general": "The crystal is relaxed in HSE06, with D3 dispersion if its ground state is in HSE06+D3 or has layers, chains or molecules, and strained slightly along each independent direction, in its magnetic order. Each cell's atoms are relaxed on a coarse k-mesh, and r²SCAN's change of stress on a fine one corrects for that, except in magnetic, correlated or nearly gapless insulators. The moduli are Hill's means at 0 K. The DFT code relaxes the crystal and each strained cell's atoms, and gives the stresses. Our own scripts combine them and fit the constants."}, "caution": "Some of these results are doubtful; see the notes after them.", "structure": {"cell": {"a": 4.48}, "sites": [["Hf", "4a", 0, 0, 0], ["N", "4b", 0.5, 0.5, 0.5]], "relaxed_in": "HSE06+D3", "starting_structure": "a measured one from the Crystallography Open Database"}, "values": {"bulk_modulus_in_HSE06+D3_in_GPa": 306, "shear_modulus_in_HSE06+D3_in_GPa": 183, "Young's_modulus_in_HSE06+D3_in_GPa": 458}, "notes_on_the_results": {"notes": ["The DFT code strained the relaxed crystal in HSE06+D3. Its stresses are corrected for a coarse k-mesh by runs of r²SCAN+rVV10. r²SCAN has next to no gap there, so that correction is rough.", "Elastic constants in GPa (atoms relaxed under strains of about 2%): C₁₁ = 684, C₁₂ = 117, C₄₄ = 136.", "A polycrystal, by Hill's mean: bulk modulus 306 GPa, shear modulus 183 GPa, Young's modulus 458 GPa, Poisson's ratio 0.25.", "With 2,744 k-points on the coarse mesh in place of 1,728, the bulk and shear moduli are 306 and 183 GPa, and single strains' stiffnesses move by up to 1%.", "Held at the hybrid's lattice and not its own, and with its atoms relaxed, r²SCAN+rVV10 gives a bulk modulus of 319 GPa and a shear modulus of 179 GPa."], "on_the_method": {"caveats": ["With 2,744 k-points on the coarse mesh in place of 1,728, the bulk and shear moduli are 306 and 183 GPa, and single strains' stiffnesses move by up to 1%."]}}, "run_times": {"this_calculation": ["r²SCAN+rVV10 relaxation in a fixed cell for the elastic constants (2 atoms, 26×26×26 k-mesh, 1 step): 26 s on 4 vCPUs (Intel Xeon).", "r²SCAN+rVV10 relaxation in a fixed cell for the elastic constants, 2 runs (2 atoms, 26×26×26 k-mesh, 1 step): 16 to 24 s each on 16 vCPUs.", "HSE06+D3 relaxation in a fixed cell for the elastic constants, 2 runs (2 atoms, 12×12×12 k-mesh, 1 step): 70 to 71 s each on 16 vCPUs (Intel Xeon).", "r²SCAN+rVV10 single point for the elastic constants, 6 runs (2 atoms): from 4 s (14×14×14 k-mesh) to 81 s (26×26×26 k-mesh) on 4 vCPUs, summing to 2.4 min.", "HSE06+D3 single point for the elastic constants, 2 runs (2 atoms, 14×14×14 k-mesh): 2.9 to 4.2 min each on 16 vCPUs.", "Together these used 2.9 vCPU-hours."]}}